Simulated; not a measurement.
{"formula": "BeCdGe2P4", "space_group": "I-4", "property": "point defect", "of": {"defect": "Li on Be's site"}, "method": {"name": "r²SCAN supercell at one k-point, searched from several starting structures in PBEsol, corrected for its size, and set against HSE06's band edges", "program": "VASP 6.6.1, with our DFT code for the band edges and the permittivity, and pydefect 0.10.1 for the correction", "known_error": "Twenty-four acceptors' levels were 0.26 eV from measured ones on average, and mostly too deep; formation energies were 0.5 eV off for Schottky and Frenkel pairs, nearly all in halides, and a like calculation of neutral oxygen vacancies was 0.8 eV off."}, "notes": ["Charges from +1 to −1 were calculated, in a supercell of 48 atoms whose images lie 10.1 Å apart. There, at one mean-value k-point, away from Γ, VASP relaxed eight defect structures with PBEsol, and then, with r²SCAN, the best at each charge that the defect held. A relaxation stops, often at its first step in the second functional, once it is predicted to gain under 4 meV more in the first or 8 meV in the second, and that gain is counted. One that runs out of steps may have up to 50 meV left. The size correction (after Kumagai and Oba) uses a static permittivity of 12.0 to 12.4 by axis.", "Only the nearest neighbours are listed, so longer bonds may be left out.", "The remaining notes are on the crystal's structure and ground state.", "The gap in r²SCAN is typically 20 to 30% too narrow, by our tests."], "caution": "Some of these results are doubtful; see the notes after them.", "values": {"host_band_gap_eV": 1.72, "stable_charges": [0, -1], "transition_levels": [{"charges": "0/-1", "above_valence_band_eV": 0.04, "below_conduction_band_eV": 1.68, "kind": "shallow acceptor"}], "formation_energy_with_fermi_level_at_valence_band_top_eV": {"0": 1.03, "-1": 1.07}, "formation_energy_with_fermi_level_in_mid_gap_eV": 0.21, "growth_for_these_energies": {"favours_the_defect": "most", "chemical_potentials_from_elements_at_0_K_eV": {"Li": -1.26, "Be": -1.2}, "in_equilibrium_with": ["the phases into which the crystal would decompose, in its place", "elemental Ge", "solid BeGeP₂ from the Materials Project", "solid LiP₂ (structure by analogy)"]}}, "structure": {"cell": {"a": 5.444, "c": 10.735}, "sites": [["Be", "2a", 0, 0, 0], ["Cd", "2c", 0, 0.5, 0.25], ["Ge", "2b", 0, 0, 0.5], ["Ge", "2d", 0, 0.5, 0.75], ["P", "8g", 0.2247, 0.2538, 0.8854]], "relaxed_in": "r²SCAN", "starting_structure": "a calculated one from the Open Quantum Materials Database"}, "ground_state": {"method": "r²SCAN", "program": "our DFT code", "energy_above_hull_meV_per_atom": 44, "magnetic_order": "none"}, "notes_on_the_results": {"notes": ["Aligned by the mean electrostatic potential, HSE06's valence-band top lies 0.28 eV below r²SCAN's, and its conduction-band bottom 0.18 eV above r²SCAN's, whose gap is 1.26 eV with the supercell's settings. Unless it is said below, a deep level stays put while those edges move, so its depth changes by that edge's shift.", "The level (0/−1) is shallow: no deeper state of its hole was found by a search that began in PBEsol, and a hydrogen-like model with a calculated band mass of 0.39 free-electron masses binds it by roughly 0.036 eV.", "At a charge of −1, it has 4 P at 2.36 Å, where Be had 4 P at 2.22 Å.", "These energies put the crystal 44 meV per atom above its competing phases of other formulas, so it is taken as level with them, which narrows the chemical potentials' range or fixes them.", "With the Fermi level less than 0.65 eV below the conduction-band bottom its energy is below zero, so it would form until it had pushed the Fermi level back."]}, "run_times": {"this_property": ["Our DFT code, r²SCAN single point (8 atoms, 75 k-points): 9 s on 4 vCPUs (Intel Xeon Platinum 8259CL).", "Our DFT code, HSE06 single point with band energies (8 atoms, 5×5×5 k-mesh, bands at 4 k-points): 77 s on 16 vCPUs (Intel Xeon).", "Our DFT code, r²SCAN single point with band energies (8 atoms, 128 k-points, bands at 4 k-points): 9 s on 4 vCPUs (Intel Xeon).", "Our DFT code, r²SCAN DFPT Γ-point phonons, permittivity and Born charges with their ground state (8 atoms, 5×5×5 k-mesh, further k-points of its own for the field's response): 23 s on 16 vCPUs (AMD EPYC).", "pydefect, finite-size charge corrections, 7 runs: 1 to 2 s each on 4 vCPUs (AMD EPYC), summing to 13 s.", "Its runs, timed or not, include those on the perfect crystal, and any on an element, but not those behind its hull of competing phases."]}}